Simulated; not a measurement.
{"molecule": "HfF4(NMe3)", "what": "The cross section and rate for the ionisation of tetrafluoro(trimethylamine)hafnium by electrons, with its polarisability, in the gas", "formula": "C3H9F4HfN", "ligands": {"NMe3": "trimethylamine"}, "about": "Each species is calculated as one molecule in vacuum, in its lowest form found. Molecules are chosen to fill series, and some have never been made.", "series": ["The ions of MF4(NMe3), in the gas", "The ions of Hf(NMe3)X4, in the gas", "The ions of HfF4L (L neutral), in the gas"], "method": {"structure": "The lowest form found of the neutral, a singlet, from starts that the learned potential OrbMol-v2 proposed. It was relaxed in ωB97X-D3(BJ), in PySCF.", "cross_section": "The binary-encounter-Bethe (BEB) model of Kim and Rudd (Phys. Rev. A 50, 3954), a formula with no fitted constant, on the binding and kinetic energies of Hartree–Fock orbitals from PySCF 2.15.1. Those are in def2-TZVP. The level with the largest share (99%) of the orbital that ωB97X-D3(BJ)'s ion lacks is moved to ωB97M-V's vertical ionisation energy, as is any that lies above that, and the others keep Hartree–Fock's energies, which are often too deep. The rates depend strongly on those levels, so they're rougher than the peak. It's the total over all the ions that a collision gives, but leaves out excitation followed by autoionisation. Orbitals of like energies are listed together. Atoms beyond Ne have that basis uncontracted, and SBKJC core potentials, after Huo and Kim (Chem. Phys. Lett. 319, 576). Ionisation from those cores is left out.", "on_G₀W₀'s_levels": "The same sum, on ωB97X-D3(BJ)'s orbitals in that basis, with their binding energies from PySCF's G₀W₀ (density-fitted, by analytic continuation), and with no level moved. Each estimates a band of the photoelectron spectrum, without spin–orbit coupling, though beyond about 20 eV a real band often breaks up into satellites. Levels that DFT puts deeper than 40 eV only keep DFT's energies, and are marked so. A level's make-up is Löwdin's, in the free atoms' orbitals.", "dipole_and_polarisability": "ωB97M-V without its VV10 term, in PySCF, with all electrons in x2c-TZVPPall and diffuse functions. The polarisability is the electronic part alone, from the dipole in small static fields."}, "checks_against_measurements": ["On 1 measured peak cross section of a transition metal's compound, BEB on Hartree–Fock's levels is off by 0.30 Å² (2.0%), but that is too few to judge. BEB on G₀W₀'s levels is off by 9.7%.", "The rates, and the cross sections away from the peak, aren't checked.", "On 23 measured first photoelectron bands of transition metals' compounds (mostly closed shells), G₀W₀ is off by a mean of 0.25 eV (2.6%) and at most 0.7 eV, which passes the limit of 5% that was set beforehand. Their deeper levels aren't checked.", "On 16 measured polarisabilities (of hydrides, halides, three metallocenes and OsO4), ωB97M-V is off by a mean of 0.31 Å³ (3.6%), which passes the limit of 6% that was set beforehand, as do its trends. It had no case like this one, so this counts as unchecked."], "vertical_ionisation_energy_eV": {"ωB97M-V": 10.83, "PBE0-D3(BJ)": 10.59, "r²SCAN-D4": 10.32, "B2GP-PLYP-D3(BJ)": 10.85}, "Hartree–Fock_orbitals_[binding_eV,kinetic_eV,electrons]": [[12.4, 43.7, 2, "moved to the ionisation energy"], [14.8, 36.6, 4], [15.1, 31.7, 2], [15.9, 36.3, 4], [16.2, 82.0, 4], [16.8, 78.5, 8], [17.1, 79.1, 2], [17.3, 70.5, 4], [17.9, 78.1, 6], [18.5, 36.7, 4], [19.4, 32.3, 2], [23.3, 38.6, 2], [27.0, 36.9, 4], [34.9, 46.7, 2], [40.5, 101.2, 6], [41.8, 104.9, 2], [47.2, 49.2, 6], [83.0, 33.2, 2], [307.0, 435.9, 6], [425.3, 601.9, 2], [714.4, 1013.4, 8]], "BEB_cross_section_Å²": {"12 eV": 0.105, "15 eV": 0.399, "20 eV": 2.67, "30 eV": 7.93, "50 eV": 13.3, "70 eV": 15.4, "100 eV": 16.1, "200 eV": 14.1, "500 eV": 8.92, "1000 eV": 5.59}, "its_peak": {"eV": 100, "Å²": 16.1}, "BEB_rate_coefficient_for_Maxwellian_electrons_m³_per_s": {"kT = 2 eV": {"value": 8.7e-17, "with_the_methods'_highest_and_lowest_ionisation_energies": [8.6e-17, 1.1e-16]}, "kT = 3 eV": {"value": 1.1e-15, "with_the_methods'_highest_and_lowest_ionisation_energies": [1e-15, 1.2e-15]}, "kT = 5 eV": {"value": 1e-14, "with_the_methods'_highest_and_lowest_ionisation_energies": [1e-14, 1.1e-14]}, "kT = 10 eV": {"value": 7.5e-14, "with_the_methods'_highest_and_lowest_ionisation_energies": [7.5e-14, 7.7e-14]}}, "on_G₀W₀'s_levels": {"G₀W₀_levels_[binding_eV,kinetic_eV,electrons,make-up]": [[11.2, 47.6, 2, "53% N 2p, 21% H 1s"], [13.8, 75.4, 4, "78% F 2p"], [14.1, 49.7, 4, "36% C 2p, 29% F 2p"], [14.1, 54.9, 2, "43% F 2p, 34% C 2p"], [14.4, 79.3, 6, "88% F 2p"], [14.7, 59.6, 2, "56% F 2p, 24% C 2p"], [14.9, 78.7, 2, "84% F 2p"], [15.0, 61.8, 4, "57% F 2p"], [15.3, 56.2, 4, "49% F 2p, 26% C 2p"], [15.6, 66.0, 4, "67% F 2p"], [15.7, 80.8, 2, "91% F 2p"], [17.2, 33.0, 4, "47% C 2p, 22% H 1s"], [17.7, 29.4, 2, "45% C 2p, 25% N 2p"], [21.0, 39.5, 2, "36% H 1s, 24% C 2s"], [24.1, 38.0, 4, "47% C 2s, 29% H 1s"], [30.0, 47.6, 2, "44% N 2s, 25% C 2s"], [35.2, 106.7, 6, "87% F 2s"], [35.9, 105.8, 2, "89% F 2s"], [42.4, 44.8, 6, "91% Hf 5p", "DFT's"], [74.2, 33.6, 2, "98% Hf 5s", "DFT's"], [281.0, 435.5, 6, "99% C 1s", "DFT's"], [394.0, 601.4, 2, "100% N 1s", "DFT's"], [672.8, 1012.9, 8, "100% F 1s", "DFT's"]], "BEB_cross_section_Å²": {"12 eV": 0.0593, "15 eV": 0.575, "20 eV": 4.04, "30 eV": 10.0, "50 eV": 16.0, "70 eV": 18.1, "100 eV": 18.7, "200 eV": 16.2, "500 eV": 10.2, "1000 eV": 6.34}, "its_peak": {"eV": 96, "Å²": 18.7}, "BEB_rate_coefficient_for_Maxwellian_electrons_m³_per_s": {"kT = 2 eV": 1.1e-16, "kT = 3 eV": 1.5e-15, "kT = 5 eV": 1.4e-14, "kT = 10 eV": 9.5e-14}, "agreement": "Its first level, at 11.23 eV, is 4% above ωB97M-V's vertical ionisation energy. Its peak is 17% above that on Hartree–Fock's levels, and its rate at kT = 3 eV is 41% above theirs."}, "in_ωB97M-V": {"dipole_moment_D": 5.83, "mean_polarisability_Å³": 12.1}, "atoms_in_ωB97X-D3(BJ)_Å": "Hf 0.000 0.000 0.000; F -0.552 1.476 -1.114; F 0.502 0.386 1.824; F 1.761 -0.271 -0.731; F -0.744 -1.740 -0.383; C -2.289 1.716 1.449; N -2.200 0.344 0.915; C -2.426 -0.633 1.997; C -3.201 0.153 -0.151; H -1.529 1.853 2.230; H -3.289 1.901 1.881; H -2.108 2.434 0.638; H -2.342 -1.650 1.592; H -1.668 -0.491 2.779; H -3.430 -0.500 2.437; H -3.015 0.874 -0.959; H -3.118 -0.866 -0.551; H -4.222 0.306 0.242", "run_times": ["ωB97X-D3(BJ) relaxations of a neutral species, with its vibrations, and its single points in four functionals and with spin–orbit coupling, and its ions at that structure, its Hartree–Fock orbitals and its dipole in small fields, in PySCF (18 atoms): 1,512 s on 8 vCPUs (AMD EPYC).", "ωB97X-D3(BJ) single points of a neutral and its cation, with the neutral's Hartree–Fock orbitals and G0W0 levels, in PySCF (18 atoms): 220 s on 8 vCPUs (AMD EPYC)."]}